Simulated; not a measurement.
{"material": "amorphous SiO₂/largely crystalline HfO₂ with an oxide layer of 50% Ce and 50% Sr", "family": "dipole layers between amorphous silica and largely crystalline hafnia", "design": {"dopant": "Sr", "codopant": "Ce", "share": 50}, "added_cations_1e14_per_cm2": {"Ce": 3.63, "Sr": 3.63}, "method": "Learned potentials made this structure. NEP89 quenched the two films, and PET-MAD relaxed them, and then, with every mass set to 25 u, melted the middle of the stack at 5000 K, held it at 3200 K for 4.5 ps, cooled it to 1400 K in 9 ps and then to 100 K, and relaxed it. r²SCAN at 500 eV (PAW, Γ point, dipole correction) then relaxed it for up to 12 steps, towards 0.12 eV/Å. Atoms tagged 0 stayed where the potentials put them, and those tagged 2 moved as one body. The undoped stacks' and crystalline oxides' values were calculated beforehand in the DFT code, with the same PAW files. A threshold shift is the vacuum step of a blank, which is the same stack with a layer of HfO₂, less this stack's.", "check_against_measurements": "This method missed its check: for six elements, differences between mean shifts were 0.32 V off, where 0.25 was allowed and predicting no change gives 0.44. That supports a large change's direction, and not its size. The other quantities are unchecked. No measured shift was compared for Ce. Measured with Sr alone, in other stacks: the most negative of five caps of unknown dose (Kirsch et al., Applied Physics Letters, 2008), whose shifts were 0.25 to 0.6 V in size (Sivasubramani et al., VLSI Symposium 2007).", "limits": "There is no silicon channel, gate metal or fixed charge, and the layer was put at the interface by hand. The potentials have no explicit long-range electrostatics. PET-MAD's energies favour large dipoles more than r²SCAN's do, so it probably exaggerates differences between layers. The slab's free faces can set its gap. The melt's height is fixed by an assumed volume for each oxide, which the added thickness mostly repeats.", "note": "This is one small glass. Its step scatters from glass to glass by 0.6 to 1.2 V, depending on the layer, so only the mean of many is a prediction. A state's shares are as the DFT code divides it among the atoms, and another division would give other shares.", "zero_of_the_shifts": "The blank only adds HfO₂ to HfO₂, which should shift nothing, yet its vacuum step lies 0.26 ± 0.05 V from that of the stack with no layer, for an unknown cause. So the zero of these shifts is unsure by about that much, and those from the blank were mostly more negative than the measured ones.", "threshold_shift_of_all_cells_V": {"mean": -0.709, "standard_error": 0.071, "cells": 123, "mean_from_the_stack_with_no_layer": -0.44}, "r2SCAN": {"vacuum_step_hafnia_less_silica_eV": -0.259, "slab_gap_eV": 1.317, "highest_filled_state_shares": {"Si": 0.0, "O": 0.94, "Hf": 0.06, "Ce": 0.0, "Sr": 0.0}, "lowest_empty_state_shares": {"Si": 0.0, "O": 0.04, "Hf": 0.0, "Ce": 0.96, "Sr": 0.0}, "threshold_shift_V": -0.901, "largest_force_left_eV_per_angstrom": 0.111, "dopants": {"Ce": {"effective_coordination_number": 5.19, "oxygen_bond_angstrom": 2.249, "share_of_its_oxygens_on_Si": 0.32, "share_of_its_oxygens_on_Hf": 0.47}, "Sr": {"effective_coordination_number": 5.13, "oxygen_bond_angstrom": 2.546, "share_of_its_oxygens_on_Si": 0.44, "share_of_its_oxygens_on_Hf": 0.44}}, "Si_O_Si_bridges": 44, "oxygens_on_one_Si": 8, "O_O_bonds": 0}, "structure_from_the_learned_potentials": {"cell_angstrom": [10.5, 10.5, 30.0], "elements": "Si Si O O Si O Si O Si Si O O O O O O Si O O Si O O Si O O O O O Si O O O O Si O O Si Si O O Si O Si Si O O Si Si O O O O O O Si O O O O O O O Si O O Si O Si Si O O Si O O O O O O Hf O Hf O O O Hf O O O O O O O Hf O O Hf O O O Hf O Hf Hf Hf Hf O Hf O Hf Hf O Hf O O O O O Hf O O Hf Hf O O Hf Hf O O O O O O O O O Hf Hf O O O Hf O Hf Hf Ce Sr O O O O Sr Ce O Ce O Sr Ce O O O Sr O O O", "tags": "01010000111000011101111001001111111001100001110001010110001110011110111022211112211121111122122211112122122121122121211221212111121112221121111211111111111111111111", "positions_angstrom": [[4.026, 0.804, 6.332], [8.647, 4.74, 10.55], [7.85, 9.579, 5.485], [7.911, 6.118, 10.098], [6.425, 9.243, 6.243], [7.815, 1.216, 8.699], [9.622, 6.257, 6.161], [5.628, 2.714, 8.979], [4.778, 8.169, 10.985], [2.402, 4.135, 11.64], [0.803, 5.563, 14.308], [0.784, 2.546, 5.641], [5.471, 4.987, 5.692], [0.204, 5.222, 5.46], [9.85, 6.064, 7.779], [5.724, 7.67, 9.749], [6.988, 2.184, 9.698], [1.907, 9.47, 9.037], [6.724, 6.075, 7.753], [6.479, 6.297, 9.342], [10.18, 4.763, 9.981], [3.367, 3.859, 10.321], [8.213, 5.407, 13.545], [9.876, 7.841, 5.814], [8.093, 5.905, 5.651], [4.675, 1.357, 12.736], [2.8, 4.302, 5.58], [1.184, 4.244, 7.653], [5.465, 6.943, 13.822], [6.688, 1.428, 11.103], [1.482, 6.583, 9.083], [2.24, 1.455, 9.966], [6.847, 0.11, 13.37], [4.614, 3.985, 9.3], [5.545, 5.125, 9.942], [3.598, 0.368, 7.865], [8.024, 10.09, 8.609], [1.792, 8.05, 9.782], [5.184, 9.714, 11.298], [4.524, 2.376, 6.175], [1.084, 0.961, 5.944], [5.212, 10.276, 5.859], [9.383, 9.387, 6.055], [9.848, 9.578, 11.093], [1.082, 3.12, 11.475], [3.18, 3.477, 12.923], [1.238, 4.073, 6.041], [2.177, 0.593, 8.654], [4.113, 4.438, 7.832], [8.97, 6.813, 13.396], [6.049, 7.687, 5.845], [3.195, 7.964, 10.638], [2.629, 0.649, 5.463], [8.543, 9.556, 10.087], [5.869, 0.431, 12.143], [6.734, 9.429, 7.845], [9.28, 9.691, 7.66], [1.032, 0.646, 7.531], [7.967, 3.438, 9.906], [1.96, 5.642, 11.837], [0.48, 8.367, 10.781], [10.432, 10.447, 5.362], [4.257, 4.004, 6.275], [4.017, 3.012, 20.197], [8.473, 4.533, 12.158], [1.281, 1.535, 11.283], [10.494, 0.608, 10.978], [0.467, 5.274, 8.673], [3.299, 1.918, 13.369], [9.593, 9.327, 12.643], [5.754, 8.248, 14.752], [6.55, 6.152, 6.158], [5.5, 9.8, 23.826], [7.966, 8.381, 22.483], [2.951, 9.924, 23.939], [3.052, 9.742, 16.489], [1.352, 4.642, 18.276], [0.198, 1.257, 21.914], [2.679, 3.011, 18.7], [10.474, 9.952, 23.982], [9.802, 1.378, 23.629], [4.06, 6.426, 19.95], [0.218, 8.232, 21.914], [9.276, 8.424, 18.219], [9.569, 4.715, 23.496], [2.441, 8.431, 14.075], [6.522, 0.863, 18.091], [9.323, 6.55, 19.942], [9.227, 4.963, 17.928], [0.216, 4.796, 21.847], [3.062, 6.582, 23.867], [7.99, 4.529, 22.312], [5.293, 1.3, 19.732], [0.566, 3.04, 23.776], [8.435, 6.407, 23.957], [6.722, 9.986, 22.256], [6.485, 2.971, 19.679], [4.187, 7.603, 17.729], [5.448, 4.912, 21.859], [2.609, 6.384, 18.458], [5.53, 1.325, 22.02], [5.208, 8.067, 19.62], [4.205, 8.264, 23.377], [1.895, 3.036, 22.25], [7.982, 9.991, 18.697], [2.718, 8.291, 21.963], [1.607, 9.987, 22.333], [8.275, 6.936, 16.304], [4.257, 1.078, 23.63], [10.443, 1.298, 19.745], [1.379, 1.31, 18.23], [9.627, 8.056, 23.534], [0.375, 6.467, 23.838], [4.185, 9.868, 19.622], [2.796, 4.829, 22.022], [9.335, 3.036, 19.78], [5.783, 1.768, 24.638], [5.323, 4.743, 19.767], [9.15, 1.08, 18.108], [8.653, 2.987, 24.338], [6.931, 6.356, 22.439], [10.399, 4.775, 19.724], [8.041, 0.897, 22.908], [10.466, 8.091, 15.064], [4.325, 4.965, 23.531], [7.936, 6.634, 18.379], [9.35, 10.053, 20.192], [1.614, 8.332, 18.454], [6.67, 6.503, 20.226], [3.482, 3.042, 23.7], [6.562, 5.068, 18.071], [5.405, 8.326, 21.705], [3.9, 4.582, 18.106], [5.554, 6.794, 23.814], [2.735, 1.173, 22.108], [1.689, 6.491, 22.269], [3.451, 7.822, 15.758], [6.667, 10.203, 20.281], [6.014, 4.32, 24.318], [3.921, 1.452, 18.136], [2.602, 10.145, 18.432], [6.723, 8.358, 18.312], [0.065, 8.292, 19.765], [6.843, 2.834, 23.398], [7.831, 2.922, 17.917], [8.166, 2.104, 14.079], [9.076, 0.088, 15.176], [1.331, 6.48, 20.149], [2.039, 1.043, 12.652], [6.61, 5.738, 13.808], [5.303, 4.603, 16.017], [10.186, 6.031, 15.973], [6.775, 2.656, 16.041], [8.396, 8.814, 14.559], [4.233, 6.251, 14.624], [1.193, 10.392, 15.001], [0.97, 7.204, 13.095], [3.215, 1.681, 14.929], [1.374, 10.108, 20.236], [5.146, 7.276, 12.275], [5.159, 0.632, 16.006], [8.736, 4.46, 14.735], [1.341, 2.969, 20.248], [2.089, 6.607, 16.48]]}, "structure_after_r2SCAN": {"cell_angstrom": [10.5, 10.5, 30.0], "elements": "Si Si O O Si O Si O Si Si O O O O O O Si O O Si O O Si O O O O O Si O O O O Si O O Si Si O O Si O Si Si O O Si Si O O O O O O Si O O O O O O O Si O O Si O Si Si O O Si O O O O O O Hf O Hf O O O Hf O O O O O O O Hf O O Hf O O O Hf O Hf Hf Hf Hf O Hf O Hf Hf O Hf O O O O O Hf O O Hf Hf O O Hf Hf O O O O O O O O O Hf Hf O O O Hf O Hf Hf Ce Sr O O O O Sr Ce O Ce O Sr Ce O O O Sr O O O", "tags": "01010000111000011101111001001111111001100001110001010110001110011110111022211112211121111122122211112122122121122121211221212111121112221121111211111111111111111111", "positions_angstrom": [[4.026, 0.804, 6.332], [8.642, 4.699, 10.496], [7.85, 9.579, 5.485], [7.906, 6.093, 10.099], [6.425, 9.243, 6.243], [7.815, 1.216, 8.699], [9.622, 6.257, 6.161], [5.628, 2.714, 8.979], [4.784, 8.142, 10.929], [2.424, 4.064, 11.609], [0.719, 5.36, 14.093], [0.784, 2.546, 5.641], [5.471, 4.987, 5.692], [0.204, 5.222, 5.46], [9.85, 6.064, 7.779], [5.731, 7.664, 9.692], [6.98, 2.178, 9.686], [1.912, 9.458, 9.002], [6.724, 6.075, 7.753], [6.477, 6.277, 9.338], [10.189, 4.751, 9.975], [3.375, 3.767, 10.292], [8.213, 5.241, 13.454], [9.876, 7.841, 5.814], [8.093, 5.905, 5.651], [4.647, 1.254, 12.749], [2.8, 4.302, 5.58], [1.184, 4.244, 7.653], [5.494, 6.794, 13.713], [6.672, 1.429, 11.101], [1.489, 6.575, 9.051], [2.245, 1.392, 10.001], [6.816, -0.027, 13.299], [4.617, 3.971, 9.294], [5.526, 5.122, 9.944], [3.598, 0.368, 7.865], [8.024, 10.09, 8.609], [1.803, 8.04, 9.743], [5.164, 9.698, 11.211], [4.524, 2.376, 6.175], [1.084, 0.961, 5.944], [5.212, 10.276, 5.859], [9.383, 9.387, 6.055], [9.845, 9.528, 11.077], [1.081, 3.074, 11.465], [3.198, 3.399, 12.892], [1.238, 4.073, 6.041], [2.177, 0.593, 8.654], [4.113, 4.438, 7.832], [8.934, 6.664, 13.243], [6.049, 7.687, 5.845], [3.202, 7.94, 10.594], [2.629, 0.649, 5.463], [8.532, 9.536, 10.081], [5.849, 0.378, 12.095], [6.734, 9.429, 7.845], [9.28, 9.691, 7.66], [1.032, 0.646, 7.531], [7.964, 3.434, 9.8], [2.031, 5.584, 11.737], [0.479, 8.342, 10.72], [10.432, 10.447, 5.362], [4.257, 4.004, 6.275], [4.026, 2.645, 19.99], [8.474, 4.378, 12.073], [1.266, 1.486, 11.299], [10.473, 0.569, 10.995], [0.467, 5.274, 8.673], [3.28, 1.849, 13.378], [9.599, 9.22, 12.613], [5.812, 8.064, 14.673], [6.55, 6.152, 6.158], [5.512, 9.409, 23.62], [7.978, 7.99, 22.277], [2.962, 9.532, 23.733], [3.08, 9.457, 16.314], [1.36, 4.28, 18.063], [0.204, 0.879, 21.704], [2.695, 2.633, 18.484], [10.485, 9.56, 23.776], [9.814, 0.986, 23.423], [4.075, 6.048, 19.746], [0.23, 7.836, 21.708], [9.305, 8.038, 18.012], [9.581, 4.323, 23.29], [2.396, 8.244, 13.958], [6.552, 0.495, 17.864], [9.335, 6.179, 19.761], [9.24, 4.622, 17.735], [0.23, 4.411, 21.637], [3.073, 6.19, 23.66], [8.002, 4.138, 22.106], [5.323, 0.922, 19.531], [0.577, 2.649, 23.569], [8.447, 6.016, 23.751], [6.733, 9.594, 22.05], [6.504, 2.598, 19.468], [4.195, 7.255, 17.535], [5.467, 4.513, 21.648], [2.624, 5.999, 18.271], [5.542, 0.934, 21.814], [5.22, 7.692, 19.428], [4.217, 7.872, 23.171], [1.907, 2.645, 22.044], [8.011, 9.624, 18.498], [2.73, 7.899, 21.757], [1.618, 9.596, 22.126], [8.27, 6.624, 16.124], [4.269, 0.686, 23.424], [10.466, 0.924, 19.538], [1.393, 0.928, 18.004], [9.639, 7.665, 23.328], [0.387, 6.075, 23.632], [4.219, 9.494, 19.445], [2.807, 4.437, 21.816], [9.35, 2.672, 19.559], [5.794, 1.376, 24.432], [5.324, 4.355, 19.565], [9.172, 0.718, 17.932], [8.664, 2.595, 24.132], [6.943, 5.964, 22.233], [10.42, 4.402, 19.528], [8.052, 0.505, 22.702], [10.443, 7.877, 14.984], [4.336, 4.573, 23.325], [7.933, 6.258, 18.219], [9.377, 9.663, 19.989], [1.641, 7.963, 18.254], [6.681, 6.122, 20.021], [3.493, 2.65, 23.494], [6.567, 4.698, 17.868], [5.42, 7.946, 21.498], [3.91, 4.21, 17.895], [5.565, 6.402, 23.607], [2.747, 0.781, 21.902], [1.7, 6.1, 22.062], [3.411, 7.538, 15.621], [6.703, 9.854, 20.07], [6.025, 3.928, 24.111], [3.947, 1.071, 17.964], [2.637, 9.785, 18.271], [6.742, 7.987, 18.133], [0.088, 7.919, 19.564], [6.854, 2.443, 23.192], [7.846, 2.574, 17.729], [8.228, 1.875, 13.938], [9.046, -0.115, 15.144], [1.35, 6.098, 19.937], [2.002, 0.99, 12.678], [6.61, 5.571, 13.672], [5.259, 4.287, 15.808], [10.221, 5.756, 15.873], [6.778, 2.373, 15.846], [8.393, 8.58, 14.513], [4.252, 6.066, 14.451], [1.159, 10.199, 14.986], [0.91, 7.063, 12.974], [3.22, 1.635, 14.942], [1.392, 9.737, 20.03], [5.185, 7.235, 12.194], [5.198, 0.33, 15.779], [8.726, 4.263, 14.619], [1.352, 2.585, 20.028], [2.084, 6.264, 16.29]]}, "run_times": ["melt and quench of 2 cells with the learned potential PET-MAD, 64 runs (164 atoms): 2,319 to 6,924 s each on 4 vCPUs (AMD EPYC, Intel Xeon).", "r²SCAN relaxation, 128 runs (164 atoms): 512 to 8,379 s each on 16 vCPUs (AMD EPYC, Intel Xeon).", "HSE06 single point, 4 runs (164 atoms): 915 to 1,430 s each on 16 vCPUs (Intel Xeon)."]}